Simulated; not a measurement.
{"formula": "BaMg3TiN4", "space_group": "Cm", "property": "point defect", "of": {"defect": "Al on Ti's site"}, "method": {"name": "r²SCAN supercell at one k-point, searched from several starting structures in PBEsol, relaxed in VASP, given its energies by single points in our DFT code, corrected for its size, and set against HSE06's band edges", "program": "VASP 6.6.1 for the supercells' structures, with our DFT code for their energies, our DFT code for the band edges and the permittivity, and pydefect 0.10.1 for the correction", "known_error": "Twenty-four acceptors' levels were 0.26 eV from measured ones on average, and mostly too deep, and localised holes were up to 0.8 eV too deep; formation energies were 0.5 eV off for Schottky and Frenkel pairs, nearly all in halides, and a like calculation of neutral oxygen vacancies was 0.8 eV off. All those tests but the oxygen vacancies' had VASP's energies for the supercells, and not our DFT code's. The cells weren't relaxed again in our DFT code, which would usually change the energies only slightly. A capture's relaxation and emission peak are more sensitive to that."}, "notes": ["Charges from +1 to −1 were calculated, in a supercell of 72 atoms whose images lie 11.0 Å apart. There, at one mean-value k-point, away from Γ, VASP relaxed eight defect structures with PBEsol, and then, with r²SCAN, the best at each charge that the defect held. A relaxation stops, often at its first step in the second functional, once it is predicted to gain under 4 meV more in the first or 8 meV in the second, and that gain is counted. One that runs out of steps may have up to 50 meV left. The size correction (after Kumagai and Oba) uses a static permittivity of 14.8 to 17.2 by axis.", "The remaining notes are on the crystal's structure and ground state.", "The gap in r²SCAN is typically 20 to 30% too narrow, by our tests."], "caution": "Some of these results are doubtful; see the notes after them.", "values": {"host_band_gap_eV": 3.33, "stable_charges": [0, -1], "further_charges_may_be_stable": true, "transition_levels": [{"charges": "0/-1", "above_valence_band_eV": 0.48, "below_conduction_band_eV": 2.85, "kind": "hole localised at the defect"}], "formation_energy_with_fermi_level_at_valence_band_top_eV": {"0": 1.5, "-1": 1.98}, "formation_energy_with_fermi_level_in_mid_gap_eV": 0.31, "growth_for_these_energies": {"favours_the_defect": "most", "chemical_potentials_from_elements_at_0_K_eV": {"Al": -2.28, "Ti": -3.62}, "in_equilibrium_with": ["N₂ gas at 1000 K and 1 bar", "solid Mg₃N₂ from the Materials Project", "solid Ba₅Ti₂N₆ from the Materials Project", "solid BaMg₂Al₂N₄ from our own calculations"]}, "unpaired_electrons": {"0": 1, "-1": 0}, "capture_of_a_carrier": {"charge_before": 0, "captures": "electron", "zero_phonon_line_eV": 2.85, "relaxation_energy_eV": 0.44, "mean_phonon_energy_meV": 56, "huang_rhys_factor": 7.9, "classical_barrier_to_nonradiative_capture_eV": 3.26, "emission_peak_if_radiative_eV": 2.41, "emission_width_at_300_K_eV": 0.42}}, "structure": {"cell": {"a": 11.807, "b": 3.516, "c": 8.434, "beta": 134.28}, "sites": [["Ba", "2a", 0, 0, 0], ["Mg", "2a", 0.1848, 0, 0.5553], ["Mg", "2a", 0.3748, 0, 0.1948], ["Mg", "2a", 0.651, 0, 0.8303], ["Ti", "2a", 0.8204, 0, 0.4572], ["N", "2a", 0.2541, 0, 0.8546], ["N", "2a", 0.4044, 0, 0.6183], ["N", "2a", 0.62, 0, 0.3696], ["N", "2a", 0.7781, 0, 0.1967]], "relaxed_in": "r²SCAN", "starting_structure": "a calculated one, made by putting other elements into a structure from the Materials Project or the Crystallography Open Database and relaxing it with the learned potential PET-OMat"}, "ground_state": {"method": "r²SCAN", "program": "our DFT code", "energy_above_hull_meV_per_atom": 0, "magnetic_order": "none"}, "notes_on_the_results": {"notes": ["Aligned by the mean electrostatic potential, HSE06's valence-band top lies 0.51 eV below r²SCAN's, and its conduction-band bottom 0.21 eV above r²SCAN's, whose gap is 2.61 eV with the supercell's settings. Unless it is said below, a deep level stays put while those edges move, so its depth changes by that edge's shift.", "The formation energies and levels are from single points in our DFT code with r²SCAN, at the same k-point, on the structures that VASP relaxed: the perfect cell's and the defect's at charges of 0 and −1, and also as the trapped hole distorts it. The elements' energies are our DFT code's too, as the chemical potentials are. The structures, the spins, the orbitals that decide which states count and the relaxation that follows a capture are VASP's. So are r²SCAN's own gap and band edges above, and the energy by which the perfect crystal traps a carrier, which therefore compares only roughly with the energies here.", "At the level (0/−1) the hole is localised on a single N (one with 2 Ba and 4 Mg neighbours). Its energy is taken from the orbital that it empties, in the distorted cell with that orbital filled, since r²SCAN would spread it out, and moves with the valence-band top from r²SCAN to HSE06. It isn't known whether the defect can turn positive, since no starting structure put a second hole into the first one's distortion.", "At a charge of −1, it has 4 N at 1.87 to 1.99 Å, where Ti had 4 N at 1.88 to 2.01 Å. At a charge of 0 the defect has the localised hole. 55% of its orbital is on one N, with 9% on another N nearby. The first N's 4 bonds to Mg, of 2.03 to 2.13 Å, lengthen by between 0.03 and 0.09 Å, and its 2 bonds to Ba, of 2.85 to 2.90 Å, lengthen by 0.12 Å.", "At a charge of 0 the defect can capture an electron from the conduction-band bottom, which frees 2.85 eV. The atoms then move, by 1.6 amu^½ Å in mass-weighted distance, and give 0.44 eV to phonons, so the emission peaks at 2.41 eV. Of that relaxation, 0.19 eV is the correction for the cell's size, mostly for the ions' polarisation beyond it. The motion and its forces are only those within the cell. By the forces that set off that motion, the phonons' mean energy is 56 meV, and so the Huang–Rhys factor is 7.9. That makes the band 0.37 eV wide at half its height in the cold, and 0.42 eV at 300 K. The two states' parabolas cross 3.3 eV up, which is the classical barrier to capture without light. Any error in HSE06's gap passes into these energies. Stiff modes rule the phonons' mean energy, so the Huang–Rhys factor is a lower bound. In our tests in GaN, this method's emission peaks were 0.15 to 0.9 eV too low.", "By this method a hole also traps itself in the perfect crystal, by 0.18 eV, so no more than the rest of its depth binds it to the defect.", "N₂ is taken as no richer than at 1000 K and 1 bar, and all else is at 0 K. With the Fermi level less than 1.35 eV below the conduction-band bottom its energy is below zero, so it would form until it had pushed the Fermi level back.", "Only the nearest neighbours are listed, so longer bonds may be left out. HSE06 often makes so wide a gap too narrow, by a few tenths of an eV or, in the widest, by over 2 eV, so levels may lie further from one edge or both than is given, and one just inside the true gap may be missed. The edges' error also passes into the formation energies of charged states, and of those with a shallow or localised carrier."]}, "run_times": {"this_property": ["Our DFT code, r²SCAN single point (9 atoms, 81 k-points): 16 s on 4 vCPUs (Intel Xeon).", "Our DFT code, HSE06 single point with band energies (9 atoms, 81 k-points, bands at 8 k-points): 83 s on 16 vCPUs (AMD EPYC).", "Our DFT code, r²SCAN single point with band energies (9 atoms, 192 k-points, bands at 4 k-points): 18 s on 4 vCPUs (Intel Xeon).", "Our DFT code, r²SCAN DFPT Γ-point phonons, permittivity and Born charges with their ground state (9 atoms, 144 k-points, further k-points of its own for the field's response): 22 s on 16 vCPUs (AMD EPYC).", "pydefect, finite-size charge corrections, 14 runs: 1 to 4 s each on 4 vCPUs (AMD EPYC), summing to 31 s.", "Our DFT code, r²SCAN single point, 4 runs (72 atoms, 1 k-point): from 16 s (charged cell) to 71 s on 4 vCPUs (Intel Xeon), summing to 2.8 min.", "Our DFT code, r²SCAN single point with band energies (9 atoms, 192 k-points, bands at 18 k-points): 17 s on 4 vCPUs (Intel Xeon).", "Its runs, timed or not, include those on the perfect crystal, and any on an element, but not those behind its hull of competing phases."]}}